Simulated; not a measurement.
{"property": "adsorption energy", "adsorbate": "CF3COOH", "adsorbate_name": "trifluoroacetic acid", "adsorbate_formula": "C2HF3O2", "surface": "a free monolayer of MoS₂", "series": ["Adsorption of the carboxylic acids, RCOOH, on a free monolayer of MoS₂, changing the group R"], "definition": "The energy of the slab with one adsorbate, less those of the relaxed clean slab and the free adsorbate, so that a negative one means binding. It has no zero-point, thermal or spin–orbit term.", "method": "Plane-wave PAW DFT, with a dipole correction and Gaussian smearing of 0.01 eV, extrapolated to none. r²SCAN+rVV10 relaxed the slabs at a cutoff of 570 eV with a shifted 2×2 mesh. rev-vdW-DF2, RPBE-D3, HSE06-D3 and ωB97M-V are self-consistent single points on those structures, at 510 eV (570 for ωB97M-V). D3 is the dftd3 library's, with zero damping for RPBE and Becke–Johnson damping for HSE06. The free adsorbate is in a box, at Γ. The DFT code's cutoffs are the middle of a smooth edge, and its single points have its search for lower electronic states. The slab's runs have no spin, and that with the adsorbate was tested for a magnetic state.", "slab": "The sheet has the bulk crystal's lattice, and one atom is held so that it can't drift. Its cell has 32 S and 16 Mo, and one adsorbate on one side, which is 0.72 per nm².", "search": "The learned potential PET-MAD with D3 and another learned potential proposed poses from 240 starts and 48 further moves. DFT took a few steps in 10 trials, and went on to relax 4. The search was for the whole molecule, and didn't look for its reactions, whose products may lie much lower. Starts were put in contact, so a barrier may lie between the gas and a structure here.", "known_errors": "Against 9 measured energies of hydrocarbons, N₂ and CO on graphite or graphene, r²SCAN+rVV10 passed our check. It missed them by 0.01 eV on average (3% of their mean), and changes between like cases by 0.02 eV (7%). The other methods' errors in the energies were 6% in rev-vdW-DF2 and 6% in RPBE-D3. None of those adsorbates had F, so this case counts as unchecked. In 76 adsorptions of molecules on silicon and, less often, its oxide and nitride, mostly weak ones, the mean differences from our values corrected to CCSD(T) were 8% (0.05 eV) for r²SCAN+rVV10, 10% for rev-vdW-DF2, 12% for ωB97M-V, 15% for RPBE-D3 and 17% for HSE06-D3. In 70 random cases, two searches that were at least as thorough as this one differed by over 0.05 eV in five (by up to 1.2 eV, or about 50%), and in a sixth only one of them found a minimum with the molecule whole. So a lower structure is missed in a few per cent or more. In 25 cases, 1.3 to 2 times the area moved the energy by 0.02 eV on average (1%), and 0.19 at most. In 27 cases on nine crystalline faces, a slab half as thick again moved it by 0.01 eV on average (1%) and 0.08 at most, but on rutile TiO₂(110) the thickness moved it by up to 0.3 eV (12%).", "adsorption_energy_eV": {"r²SCAN+rVV10": -0.36, "rev-vdW-DF2": -0.31, "RPBE-D3": -0.29, "HSE06-D3": -0.39, "ωB97M-V": -0.4}, "agreement": "The 5 functionals agree on the sign. They span 0.11 eV, or 31% of r²SCAN+rVV10's value.", "in_r²SCAN+rVV10": {"geometry": {"about": "A bond here is a distance within 0.4 Å of the sum of two covalent radii, or 0.3 Å with H.", "binding": "No atom of it is within bonding distance of the surface, and it has no ordinary hydrogen bond.", "pair_that_comes_nearest_to_a_bond_ang": {"adsorbate C to surface S": 3.22}, "height_of_its_lowest_O_over_the_outermost_S_ang": 2.94, "its_most_changed_bonds_free_and_adsorbed_ang": {"C–F": [[1.326, 1.331], [1.34, 1.337], [1.34, 1.342]], "O–H": [[0.969, 0.972]], "C–O": [[1.335, 1.332], [1.194, 1.196]]}, "largest_move_in_the_slab_but_for_H_ang": {"S": 0.02}, "shortest_distance_to_its_periodic_images_ang": 8.97}, "parts_of_the_energy_eV": {"straining_the_slab": 0.0, "straining_the_adsorbate": 0.01, "joining_the_two_in_those_shapes": -0.37}, "rVV10's_term_within_the_whole_eV": -0.25, "bader_charges_e": {"net_on_the_adsorbate's_atoms": -0.03}, "dipole_of_the_free_adsorbate_debye": 2.21, "shift_of_the_vacuum_level_on_adsorption_eV": 0.12, "structure": {"about": "In Å, from the slab's nearest atom, with z along the outward normal.", "cell_ang": [[12.693, 0.0, 0.0], [-6.346, 10.992, 0.0], [0.0, 0.0, 24.0]], "adsorbate": ["O -1.61 0.87 2.98", "C -2.31 -0.26 3.08", "O -1.91 -1.37 2.94", "C -3.78 0.05 3.48", "F -3.85 0.17 4.81", "F -4.22 1.19 2.94", "F -4.58 -0.94 3.09", "H -0.71 0.63 2.73"], "nearest_atoms_of_the_slab": ["S 0.00 0.00 0.00", "S -3.18 0.00 -0.01", "S -1.59 -2.75 0.00", "S -4.76 2.75 0.00", "S -1.59 2.75 0.00", "S -4.76 -2.75 0.00", "S -6.35 0.00 0.00", "S 1.59 2.75 0.00", "Mo -1.59 0.92 -1.56", "Mo -4.76 0.92 -1.56"]}}, "orbital_levels_from_the_vacuum_eV": {"about": "A thin slab's edges differ from a thick crystal's, and may be those of either face. An empty level within 1.2 eV of the vacuum is left out.", "r²SCAN+rVV10": {"clean_slab_over_the_whole_zone": {"highest_filled": -6.16, "lowest_empty": -4.4}, "free_adsorbate": {"highest_filled": -7.88, "lowest_empty": -2.14}, "clean_slab_on_the_mesh": {"highest_filled": -6.19, "lowest_empty": -4.34}, "with_the_adsorbate_on_the_mesh": {"highest_filled": -6.31, "lowest_empty": -4.46, "shares_of_those_on_the_adsorbate": [0.01, 0.0]}}, "HSE06": {"clean_slab_over_the_whole_zone": {"highest_filled": -6.38, "lowest_empty": -4.23}, "free_adsorbate": {"highest_filled": -8.9, "lowest_empty": -1.68}, "clean_slab_on_the_mesh": {"highest_filled": -6.44, "lowest_empty": -4.16}, "with_the_adsorbate_on_the_mesh": {"highest_filled": -6.57, "lowest_empty": -4.29, "shares_of_those_on_the_adsorbate": [0.0, 0.0]}}}, "runs_below": "They are those on the slab with its adsorbate, and any that ran out of memory. The references' had like inputs, and are left out with their warnings. The first steps were stopped after six on purpose, which the DFT code can call a failure.", "run_times": ["relaxations with a learned potential, and not DFT (56 atoms): 15 s on one shared H100.", "search for poses with the learned potential PET-MAD-S 1.6.0 and D3 (56 atoms): 704 s on 16 vCPUs (AMD EPYC).", "r²SCAN+rVV10 first steps from several poses in the DFT code, 3 runs (56 atoms): 356 to 616 s each on 8 vCPUs (AMD EPYC, Intel Xeon).", "r²SCAN+rVV10 relaxation, 4 runs (56 atoms): 267 to 1,021 s each on 8 vCPUs (AMD EPYC, Intel Xeon).", "r²SCAN+rVV10 single point, 2 runs (56 atoms): 533 to 1,254 s each on 8 vCPUs (AMD EPYC, Intel Xeon).", "rev-vdW-DF2 and RPBE single points (56 atoms): 57 s on 8 vCPUs (AMD EPYC).", "HSE06 single point (56 atoms): 666 s on 8 vCPUs (AMD EPYC).", "run in the DFT code that needed more memory: 1,220 s on 8 vCPUs (AMD EPYC).", "ωB97M-V single point (56 atoms): 4,870 s on 16 vCPUs (Intel Xeon)."]}